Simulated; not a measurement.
{"formula": "CaIn2P2", "space_group": "R-3m", "property": "orbital make-up of the electronic states", "method": {"name": "r²SCAN+rVV10, with Löwdin's projections of the states", "program": "our DFT code", "known_error": "In our tests on 61 crystals, our DFT code and VASP agreed within 0.05 eV on a centre and 1 point on a share nine times in ten, but another choice of orbitals often changes a share by 10 to 60% of itself, and typically moves a centre by 0.1 eV, or by 0.3 for an early metal's d and 0.7 for a metal's p."}, "notes": ["Our DFT code projects the states on free atoms' orbitals, made orthogonal by Löwdin's method, and our own script averages over energy, so counts and shares are approximate.", "A shell's centre is the mean energy of the middle 80% of its filled states, over all its element's atoms, and its marks are the means around their 10% and 90% points. Its count includes its share of the bonds, so a formally empty shell has one too.", "Energies are from the valence-band top, and states are counted down to −17 eV. A shell may have gaps between its marks, so its centre is a mean and needn't be a level. Weight in a distant band can pull a mark far out, and the centre too.", "The shares of the highest filled and the lowest empty state are means over any states that are degenerate with them. Those within 0.3 eV can differ, since a flatter band nearby can outweigh that state.", "The rest of the states lies in shells that aren't named, such as most elements' outer s, or in no orbital, as between the atoms. Most metals' empty p shells aren't projected on, so their neighbours' counts and shares take in part of that weight.", "The empty d shell of Ca is projected on for the shares, and not for the counts.", "The d shell of Ca is wide enough to take in part of the neighbours' states, so its weight in the filled states can be too high.", "These states are calculated without spin–orbit coupling, which would split In 5p."], "caution": "The crystal's structure or ground state is in some doubt; see the notes after the results.", "values": {"filled_shells": {"In 5s": {"electrons_per_atom": 1.1, "centre_eV": -6.4, "lower_mark_eV": -11.2, "upper_mark_eV": -2.9}, "In 5p": {"electrons_per_atom": 1.8, "centre_eV": null, "lower_mark_eV": null, "upper_mark_eV": -1.7}, "P 3p": {"electrons_per_atom": 4.2, "centre_eV": -3.14, "lower_mark_eV": -6.0, "upper_mark_eV": -1.6}}, "shares_within_0.3_eV_of_the_valence_band_top_percent": {"P 3p": 69, "In 5p": 18, "In 5s": 5, "Ca 3d": 3, "the rest": 4}, "shares_within_0.3_eV_of_the_conduction_band_bottom_percent": {"In 5s": 39, "Ca 3d": 14, "P 3p": 13, "In 5p": 10, "the rest": 24}, "shares_of_the_highest_filled_state_percent": {"P 3p": 72, "In 5p": 22, "In 5s": 3, "the rest": 3}, "shares_of_the_lowest_empty_state_percent": {"In 5s": 53, "P 3p": 11, "Ca 3d": 7, "the rest": 29}}, "structure": {"cell": {"a": 4.037, "c": 26.088}, "sites": [["Ca", "3a", 0, 0, 0], ["In", "6c", 0, 0, 0.4468], ["P", "6c", 0, 0, 0.265]], "relaxed_in": "r²SCAN+rVV10", "starting_structure": "a calculated one from the Alexandria database"}, "ground_state": {"method": "r²SCAN+rVV10", "program": "our DFT code", "energy_above_hull_meV_per_atom": 0, "magnetic_order": "none"}, "notes_on_the_results": {"notes": ["Part of In 5p lies far down, among the s bands, which pull its lower mark down to −10.9 eV, and can pull its centre too, which comes out at −4.57 eV, so neither is given as a value.", "The remaining notes are on the crystal's structure and ground state.", "At its size, the gap in r²SCAN+rVV10 is typically 20 to 40% too narrow, by our tests, and can be under half the real one."]}, "run_times": {"this_property": ["Our DFT code, r²SCAN+rVV10 single point with density of states, 2 runs (5 atoms, 9×9×9 k-mesh, 16×16×16 k-mesh for the density of states): 12 to 14 s each on 16 vCPUs (AMD EPYC).", "Of these, the runs added for the analysis of the shells (methods run: r²SCAN+rVV10) used 3.2 vCPU-minutes.", "Of these, the runs added for the analysis of the band edges (methods run: r²SCAN+rVV10) used 3.7 vCPU-minutes.", "A calculation may also rest on runs that weren't added for it."]}}